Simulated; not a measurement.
{"formula": "Ni3Pt12Zn", "space_group": "P4/mmm", "property": "relaxed structure and formation energy", "method": {"name": "r²SCAN", "program": "our DFT code", "known_error": "On magnetic metals in our tests, it missed measured formation enthalpies by 0.08 eV per atom and volumes by 2% on average. Its competing phases and elements may have used any of our builds. Put on one zero, their energies agreed within 0.13 meV per atom in nine of ten, but about one magnetic run in fifty ended in another state."}, "notes": ["A learned potential took the relaxation's first steps, and DFT finished it. No distortion of lower symmetry was looked for, except any that an order of spins or orbitals brings, so the crystal may be unstable against one.", "The values with spin–orbit coupling rest on a further run, with no atom moved and the spins started along c. All the others leave it out. In our tests on six compounds, our DFT code and VASP differed by 0.01 eV per atom on average in the coupling's effect on the formation energy.", "The hull is built from a list of measured and predicted phases of these elements, in the same method. Most of those were relaxed by a learned potential and then loosely by DFT, which in a few left the potential's cell as it was.", "In our tests the cohesive energies of 22 transition metals missed by 0.4 eV per atom on average, and a compound carries its elements' errors in proportion.", "The states at the Fermi level are averaged over about 0.1 eV.", "A label such as Ni1 counts that element's sites, in the structure's order.", "The formation energy is relative to ferromagnetic fcc Ni, fcc Pt and hcp Zn.", "Our list of phases has no other structure of this formula, so none was compared.", "r²SCAN can give a metal moments that are too large, or that the real one lacks, and can choose the wrong order."], "structure": {"cell": {"a": 3.862, "c": 15.448}, "sites": [["Ni", "1a", 0, 0, 0], ["Ni", "2g", 0, 0, 0.248], ["Pt", "1c", 0.5, 0.5, 0], ["Pt", "1d", 0.5, 0.5, 0.5], ["Pt", "2h", 0.5, 0.5, 0.2486], ["Pt", "4i", 0, 0.5, 0.1242], ["Pt", "4i", 0, 0.5, 0.3726], ["Zn", "1b", 0, 0, 0.5]], "relaxed_in": "r²SCAN", "before_relaxation": {"source": "a calculated one from the Alexandria database", "space_group": "P4/mmm", "cell": {"a": 3.886, "c": 15.659}, "sites": [["Ni", "1a", 0, 0, 0], ["Ni", "2g", 0, 0, 0.2472], ["Pt", "1c", 0.5, 0.5, 0], ["Pt", "1d", 0.5, 0.5, 0.5], ["Pt", "2h", 0.5, 0.5, 0.2485], ["Pt", "4i", 0, 0.5, 0.1239], ["Pt", "4i", 0, 0.5, 0.3724], ["Zn", "1b", 0, 0, 0.5]]}}, "values": {"formation_energy_eV_per_atom": -0.158, "energy_above_hull_meV_per_atom": 15, "cohesive_energy_eV_per_atom": 5.38, "band_gap_eV": 0.0, "states_at_fermi_level_per_eV_per_atom": 1.18, "unenhanced_sommerfeld_coefficient_mJ_per_K2_per_mol_of_atoms": 2.79, "density_g_per_cm3": 18.61, "volume_Å3_per_atom": 14.4, "magnetic_order": "antiferromagnetic", "kind_of_order_is_decided_in_this_method": true, "net_moment_μB_per_formula_unit": 0.0, "formation_energy_with_spin_orbit_eV_per_atom": -0.144, "band_gap_with_spin_orbit_eV": 0.0, "states_at_fermi_level_with_spin_orbit_per_eV_per_atom": 1.15, "dimensions_of_bonding": 3, "is_polar": false, "nearest_neighbours_Å": {"Ni–Pt": 2.72, "Pt–Pt": 2.72, "Pt–Zn": 2.73}, "neighbours": {"Ni1 and Ni2": "12 Pt at 2.72 to 2.73 Å [cuboctahedron]", "Pt1, Pt3 and Pt4": "8 Pt at 2.72 to 2.73 Å and 4 Ni at 2.72 to 2.73 Å [cuboctahedron]", "Pt2": "4 Zn at 2.73 Å and 8 Pt at 2.76 Å [cuboctahedron]", "Pt5": "8 Pt (2 at 2.72, 4 at 2.73 and 2 at 2.76 Å), 2 Ni at 2.73 Å and 2 Zn at 2.76 Å [cuboctahedron]", "Zn": "12 Pt (4 at 2.73 and 8 at 2.76 Å) [cuboctahedron]"}, "shortest_distances_of_other_pairs_Å": {"Ni–Ni": 3.83, "Zn–Zn": 3.86, "Ni–Zn": 3.89}, "lowest_mixture_of_other_formulas": [{"formula": "NiPt2", "space_group": "I4/mmm", "share_of_atoms": 0.562, "formation_energy_eV_per_atom": -0.125, "structure_is_from": "Alexandria"}, {"formula": "Pt7Zn", "space_group": "Fm-3m", "share_of_atoms": 0.25, "formation_energy_eV_per_atom": -0.21, "structure_is_by_analogy": true}, {"formula": "Pt5Zn", "space_group": "Cmmm", "share_of_atoms": 0.188, "formation_energy_eV_per_atom": -0.267, "structure_is_from": "Alexandria"}], "energy_above_that_mixture_meV_per_atom": 15}, "notes_on_the_results": {"notes": ["The relaxed crystal is itself among the listed phases, one from Alexandria."]}, "run_times": {"relaxation_and_ground_state": ["The learned potential PET-OMat, first guess at the structure, which DFT may not use (16 atoms): 9 s on 4 vCPUs (AMD EPYC).", "Our DFT code, r²SCAN single point, 5 runs (16 atoms): from 24 s (196 k-points, light settings) to 80 s (196 k-points, spin-polarised, light settings) on 4 vCPUs (Intel Xeon), summing to 4.4 min.", "Our DFT code, r²SCAN single point, 12 runs (spin-polarised): from 20 s (32 atoms, 100 k-points, light settings) to 2.4 min (32 atoms, 128 k-points, light settings) on 16 vCPUs, summing to 14 min.", "Our DFT code, r²SCAN relaxation, 4 runs (spin-polarised): from 27 s (16 atoms, 196 k-points, 5 steps) to 2.2 min (16 atoms, 1,152 k-points, 4 steps) on 16 vCPUs (Intel Xeon), summing to 4.9 min.", "Our DFT code, r²SCAN single point (16 atoms, 196 k-points, spin-polarised, light settings): 2.0 min on 4 vCPUs (Intel Xeon).", "Our DFT code, r²SCAN single point, 3 runs (spin-polarised, light settings): from 23 s (32 atoms, 98 k-points) to 68 s (32 atoms, 100 k-points) on 16 vCPUs, summing to 2.2 min.", "Our DFT code, r²SCAN single point with band energies (32 atoms, 576 k-points, bands at 65 k-points, spin-polarised): 2.6 min on 16 vCPUs (Intel Xeon).", "Our DFT code, r²SCAN single point with density of states (32 atoms, 49 k-points, 392-point k-mesh for the density of states, spin-polarised): 28 s on 16 vCPUs (AMD EPYC).", "Our DFT code, r²SCAN+SOC single point with density of states (32 atoms, 49 k-points, 392-point k-mesh for the density of states): 1.9 min on 16 vCPUs (AMD EPYC).", "Together these used 7.4 vCPU-hours."]}}